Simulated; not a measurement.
{"formula": "Tl4PbI6", "space_group": "Pbam", "property": "phonon spectrum", "method": {"name": "harmonic phonons by finite displacements in r²SCAN+rVV10", "program": "The DFT code for the forces and phonopy 4.13 for the interpolation, with our own scripts for the force constants and sums", "known_error": "In our tests of r²SCAN on insulators without moments, the highest optical frequency at Γ, without any longitudinal shift, was typically 1.3% from the measured one (91 crystals) and the entropy at 298 K 1.2% (62), with nine in ten within about 6 and 4%, but one soft polar mode was 30% too low."}, "notes": ["The force constants are from frozen waves at 8 distinct wavevectors, on a superlattice that is at least 9 Å across.", "The LO–TO splitting is from Born charges and ε∞ found by perturbation theory with r²SCAN.", "On a superlattice under 10 Å across the displacements may be off by 5% or more, since it has few of the long waves on which they rest.", "The sums over the modes are given whether or not the crystal survives to each temperature, and leave out anharmonicity and thermal expansion.", "An instability between the calculated wavevectors could be missed, as could a weak one to a uniform strain.", "The Debye temperature is that of a Debye spectrum with the same mean frequency, and can lie far from the usual one, which rests on the sound waves.", "The dispersion's lines are in the reciprocal axes of the conventional cell, and run from Γ up to the wave that doubles the primitive cell. A point with * is interpolated, which is least sure for the lowest branches, and can make a real mode imaginary. At ζ = 0 the longitudinal modes have their shift for that direction. On a superlattice under 10 Å across, a low mode with * can be off by half or more, as one was in our test of HfVGe.", "Wavevectors q are in the reciprocal axes of the conventional cell.", "The vibrations are calculated without spin–orbit coupling, which can shift them with such heavy atoms.", "The remaining notes are on the crystal's structure and ground state.", "Without spin–orbit coupling, the gap in r²SCAN+rVV10 of a halide of Tl or Pb is typically about 10% too narrow.", "With spin–orbit coupling a gap in r²SCAN+rVV10 is usually too narrow, so it needn't be nearer the real one than the gap without."], "caution": "The crystal's structure or ground state is in some doubt; see the notes after the results.", "values": {"has_imaginary_modes": false, "highest_frequency_cm-1": 112, "optical_frequencies_at_gamma_cm-1": [16, 17, 20, 22, 22, 24, 24, 26, 26, 26, 28, 28, 29, 30, 31, 31, 32, 34, 34, 34, 35, 37, 42, 44, 45, 47, 50, 51, 51, 52, 53, 53, 54, 54, 60, 60, 61, 62, 63, 63, 64, 65, 65, 66, 67, 68, 68, 69, 72, 75, 76, 76, 76, 77, 84, 89, 89, 92, 93, 97, 98, 101, 112], "frequencies_at_zone_boundary_cm-1": {"q = (0, 1/2, 0)": [9, 9, 12, 12, 17, 17, 21, 21, 24, 24, 25, 25, 26, 26, 29, 29, 30, 30, 31, 31, 32, 32, 38, 38, 43, 43, 44, 44, 50, 50, 51, 51, 53, 53, 54, 54, 57, 57, 61, 61, 63, 63, 66, 66, 67, 67, 67, 67, 69, 69, 70, 70, 76, 76, 76, 76, 85, 85, 89, 89, 93, 93, 98, 98, 112, 112], "q = (1/2, 0, 0)": [16, 16, 16, 16, 19, 19, 23, 23, 25, 25, 25, 25, 26, 26, 29, 29, 32, 32, 32, 32, 34, 34, 38, 38, 40, 40, 42, 42, 47, 47, 52, 52, 53, 53, 54, 54, 58, 58, 61, 61, 63, 63, 64, 64, 65, 65, 67, 67, 69, 69, 70, 70, 75, 75, 76, 76, 84, 84, 88, 88, 98, 98, 105, 105, 107, 107], "q = (1/2, 1/2, 0)": [17, 17, 18, 18, 18, 18, 20, 20, 24, 24, 25, 25, 26, 26, 30, 30, 31, 31, 32, 32, 35, 35, 36, 36, 40, 40, 45, 45, 45, 45, 52, 52, 53, 53, 54, 54, 57, 57, 62, 62, 63, 63, 64, 64, 65, 65, 67, 67, 68, 68, 69, 69, 74, 74, 76, 76, 85, 85, 89, 89, 98, 98, 102, 102, 109, 109], "q = (1/2, 0, 1/2)": [22, 22, 24, 24, 24, 24, 28, 28, 30, 30, 30, 30, 32, 32, 33, 33, 35, 35, 36, 36, 38, 38, 39, 39, 43, 43, 46, 46, 48, 48, 52, 52, 54, 54, 57, 57, 60, 60, 61, 61, 61, 61, 63, 63, 65, 65, 67, 67, 70, 70, 72, 72, 75, 75, 80, 80, 82, 82, 84, 84, 90, 90, 93, 93, 95, 95], "q = (1/2, 1/2, 1/2)": [22, 22, 23, 23, 24, 24, 27, 27, 31, 31, 31, 31, 32, 32, 32, 32, 35, 35, 36, 36, 37, 37, 38, 38, 44, 44, 46, 46, 48, 48, 52, 52, 54, 54, 58, 58, 60, 60, 61, 61, 61, 61, 63, 63, 66, 66, 66, 66, 69, 69, 74, 74, 76, 76, 78, 78, 82, 82, 85, 85, 90, 90, 93, 93, 95, 95], "q = (0, 0, 1/2)": [23, 23, 23, 23, 24, 28, 29, 29, 29, 30, 31, 31, 31, 32, 33, 33, 36, 36, 37, 37, 37, 38, 39, 41, 42, 44, 44, 45, 47, 48, 50, 51, 54, 55, 57, 57, 58, 59, 62, 62, 63, 63, 63, 64, 64, 65, 66, 69, 69, 70, 70, 73, 74, 75, 76, 80, 82, 82, 83, 86, 86, 88, 94, 95, 96, 97], "q = (0, 1/2, 1/2)": [23, 23, 24, 24, 25, 25, 29, 29, 29, 29, 31, 31, 33, 33, 33, 33, 36, 36, 36, 36, 38, 38, 39, 39, 44, 44, 44, 44, 47, 47, 51, 51, 56, 56, 58, 58, 58, 58, 61, 61, 63, 63, 64, 64, 64, 64, 68, 68, 69, 69, 73, 73, 74, 74, 78, 78, 82, 82, 85, 85, 87, 87, 95, 95, 95, 95]}, "dispersion_cm-1": {"(ζ, 0, 0)": {"ζ = 0": [0, 0, 0, 16, 17, 20, 22, 22, 24, 24, 25, 26, 26, 28, 29, 29, 30, 31, 31, 32, 34, 34, 34, 35, 37, 42, 44, 45, 50, 51, 51, 52, 53, 53, 54, 55, 56, 60, 60, 61, 62, 63, 65, 65, 65, 66, 67, 68, 68, 69, 72, 73, 75, 76, 76, 77, 79, 85, 89, 92, 93, 97, 98, 101, 108, 112], "ζ = 1/4*": [9, 9, 16, 18, 20, 20, 22, 23, 23, 23, 24, 26, 26, 26, 29, 29, 30, 31, 32, 32, 34, 35, 35, 37, 38, 41, 43, 44, 49, 49, 51, 53, 53, 53, 54, 54, 57, 60, 61, 61, 61, 62, 64, 64, 65, 67, 68, 68, 68, 69, 70, 71, 74, 75, 76, 76, 82, 84, 88, 89, 98, 98, 101, 102, 108, 110], "ζ = 1/2": [16, 16, 16, 16, 19, 19, 23, 23, 25, 25, 25, 25, 26, 26, 29, 29, 32, 32, 32, 32, 34, 34, 38, 38, 40, 40, 42, 42, 47, 47, 52, 52, 53, 53, 54, 54, 58, 58, 61, 61, 63, 63, 64, 64, 65, 65, 67, 67, 69, 69, 70, 70, 75, 75, 76, 76, 84, 84, 88, 88, 98, 98, 105, 105, 107, 107]}, "(0, ζ, 0)": {"ζ = 0": [0, 0, 0, 16, 17, 20, 21, 22, 24, 24, 25, 26, 26, 28, 29, 29, 30, 31, 31, 32, 34, 34, 35, 37, 38, 42, 44, 45, 47, 51, 51, 51, 52, 53, 54, 55, 60, 60, 61, 61, 62, 63, 63, 65, 65, 66, 67, 68, 68, 68, 69, 72, 76, 76, 76, 77, 85, 86, 89, 89, 93, 93, 97, 98, 112, 112], "ζ = 1/4*": [4, 6, 9, 13, 17, 19, 21, 23, 24, 25, 26, 26, 26, 26, 29, 29, 30, 30, 30, 32, 32, 33, 37, 38, 40, 43, 44, 45, 48, 50, 51, 51, 52, 53, 54, 54, 58, 59, 60, 61, 63, 64, 64, 65, 66, 66, 67, 68, 68, 68, 69, 71, 76, 76, 76, 77, 85, 86, 89, 89, 93, 93, 97, 98, 112, 112], "ζ = 1/2": [9, 9, 12, 12, 17, 17, 21, 21, 24, 24, 25, 25, 26, 26, 29, 29, 30, 30, 31, 31, 32, 32, 38, 38, 43, 43, 44, 44, 50, 50, 51, 51, 53, 53, 54, 54, 57, 57, 61, 61, 63, 63, 66, 66, 67, 67, 67, 67, 69, 69, 70, 70, 76, 76, 76, 76, 85, 85, 89, 89, 93, 93, 98, 98, 112, 112]}, "(0, 0, ζ)": {"ζ = 0": [0, 0, 0, 16, 17, 20, 21, 22, 24, 24, 25, 26, 26, 28, 29, 29, 30, 31, 31, 32, 34, 34, 34, 35, 37, 42, 44, 45, 47, 50, 51, 51, 53, 53, 54, 55, 56, 60, 61, 62, 63, 63, 65, 65, 65, 66, 67, 68, 68, 69, 72, 75, 76, 76, 76, 77, 85, 89, 89, 92, 93, 97, 98, 101, 101, 112], "ζ = 1/4*": [19, 21, 22, 23, 24, 24, 27, 27, 27, 30, 31, 31, 31, 33, 34, 34, 34, 35, 37, 38, 38, 39, 40, 42, 42, 44, 44, 46, 47, 49, 52, 52, 53, 54, 55, 56, 58, 58, 58, 59, 61, 64, 65, 66, 67, 67, 68, 69, 71, 72, 72, 73, 73, 73, 75, 76, 80, 81, 87, 88, 90, 91, 95, 95, 96, 100], "ζ = 1/2": [23, 23, 23, 23, 24, 28, 29, 29, 29, 30, 31, 31, 31, 32, 33, 33, 36, 36, 37, 37, 37, 38, 39, 41, 42, 44, 44, 45, 47, 48, 50, 51, 54, 55, 57, 57, 58, 59, 62, 62, 63, 63, 63, 64, 64, 65, 66, 69, 69, 70, 70, 73, 74, 75, 76, 80, 82, 82, 83, 86, 86, 88, 94, 95, 96, 97]}}, "density_of_states": {"bin_width_cm-1": 10, "percent_of_modes": [0, 2, 15, 18, 10, 13, 16, 11, 6, 7, 2, 0]}, "mean_frequency_cm-1": 54, "mean_frequency_by_element_cm-1": {"Tl": 39, "Pb": 59, "I": 63}, "debye_temperature_of_the_mean_frequency_K": 103, "widest_gap_cm-1": 0, "zero_point_energy_meV_per_atom": 10.0, "vibrational_free_energy_meV_per_atom": {"50 K": 6, "100 K": -8, "200 K": -54, "298 K": -111, "600 K": -333, "1000 K": -687}, "vibrational_entropy_J_per_K_mol_atoms": {"50 K": 19.2, "100 K": 34.5, "200 K": 51.3, "298 K": 61.1, "600 K": 78.5, "1000 K": 91.3}, "isochoric_heat_capacity_J_per_K_mol_atoms": {"50 K": 20.1, "100 K": 23.5, "200 K": 24.6, "298 K": 24.8, "600 K": 24.9, "1000 K": 24.9}, "isochoric_specific_heat_at_298_K_J_per_g_K": 0.153, "mean_on_site_force_constant_N_per_m": {"Tl": 21, "Pb": 52, "I": 33}, "rms_displacement_along_one_axis_at_298_K_Å": {"Tl": 0.193, "Pb": 0.153, "I": 0.157}, "rms_displacement_along_one_axis_at_0_K_Å": {"Tl": 0.05, "Pb": 0.043, "I": 0.049}, "rms_displacement_by_axis_at_298_K_Å": {"Tl": {"a": 0.205, "b": 0.189, "c": 0.185}, "Pb": {"a": 0.146, "b": 0.164, "c": 0.147}, "I": {"a": 0.166, "b": 0.156, "c": 0.15}}}, "structure": {"cell": {"a": 9.849, "b": 18.967, "c": 4.578}, "sites": [["Tl", "4g", 0.1032, 0.4199, 0], ["Tl", "4g", 0.2021, 0.7046, 0], ["Pb", "2b", 0, 0, 0.5], ["I", "4g", 0.061, 0.8836, 0], ["I", "4h", 0.0959, 0.2855, 0.5], ["I", "4h", 0.1939, 0.5547, 0.5]], "relaxed_in": "r²SCAN+rVV10", "starting_structure": "a measured one from the Crystallography Open Database"}, "ground_state": {"method": "r²SCAN+rVV10", "program": "dft", "energy_above_hull_meV_per_atom": 0, "magnetic_order": "none"}, "notes_on_the_results": {"notes": ["The optical frequencies at Γ are without the shift of the longitudinal modes, which takes none above the highest.", "The zone's boundary is listed only where a wave doubles the cell. The softest mode there has 48% of its kinetic energy on Tl, 40% on I and 12% on Pb, and moves the atoms mostly along a.", "The spectrum has no gap wider than 6 cm⁻¹.", "The remaining notes are on the crystal's structure and ground state.", "The ground state's band edges weren't searched for again with spin–orbit coupling, so its gap with that may be too wide."]}, "run_times": {"this_property": ["r²SCAN+rVV10 single point, 96 runs: from 19 s (22 atoms, 32 k-points) to 2.1 min (44 atoms, 16 k-points) on 16 vCPUs, summing to 88 min.", "r²SCAN DFPT permittivity and Born charges with their ground state (22 atoms, 16 k-points, further k-points of its own for the field's response): 2.5 min on 16 vCPUs (Intel Xeon).", "phonopy, phonon spectrum and thermal properties from given force constants (22 atoms): 7 s on 4 vCPUs (Intel Xeon).", "phonopy, phonon density of states from given force constants (22 atoms): 1 s on 4 vCPUs (Intel Xeon).", "phonopy, phonon dispersion from given force constants (22 atoms): 3 s on 4 vCPUs (Intel Xeon).", "Together these used 24 vCPU-hours."]}}